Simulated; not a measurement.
{"formula": "Sr5Au2N2", "space_group": "C2/m", "property": "band gap", "method": {"name": "HSE06, without phonons or spin–orbit coupling, but for the values that name the coupling", "program": "dft", "known_error": "In our tests HSE06 closed several narrow gaps, of up to 0.3 eV, and an optical one of 0.75 eV. A zero can also be false where the real crystal has a lower symmetry."}, "notes": ["The calculation keeps the crystal's symmetry, so it could miss a gap that needs orbitals or charges to order, or atoms to pair."], "structure": {"cell": {"a": 16.07, "b": 4.47, "c": 7.297, "beta": 94.84}, "sites": [["Sr", "2a", 0, 0, 0], ["Sr", "4i", 0.1235, 0, 0.5963], ["Sr", "4i", 0.3197, 0, 0.9323], ["Au", "4i", 0.4759, 0, 0.676], ["N", "4i", 0.1565, 0, 0.9154]], "relaxed_in": "r²SCAN+rVV10", "starting_structure": "a calculated one from the Alexandria database"}, "values": {"band_gap_eV": 0.0, "band_gap_with_spin_orbit_eV": 0.0}, "ground_state": {"method": "r²SCAN+rVV10", "program": "dft", "energy_above_hull_meV_per_atom": 81, "band_gap_eV": 0.0, "band_gap_with_spin_orbit_eV": 0.0, "magnetic_order": "none"}, "notes_on_the_results": {"notes": ["When HSE06 is made self-consistent with spin–orbit coupling, there is still no gap."]}, "run_times": {"this_property": ["HSE06 single point with band energies (9 atoms, 72 k-points, bands at 8 k-points): 43 s on 16 vCPUs (AMD EPYC).", "r²SCAN+SOC single point with band energies (9 atoms, 120 k-points, with a search for the band edges over many further k-points): 34 s on 16 vCPUs (AMD EPYC).", "HSE06+SOC single point with band energies (9 atoms, 72 k-points, bands at 5 k-points): 2.5 min on 32 vCPUs (AMD EPYC).", "r²SCAN single point (9 atoms, 48 k-points): 13 s on 4 vCPUs (AMD EPYC).", "r²SCAN single point (9 atoms, 360 k-points): 13 s on 16 vCPUs (AMD EPYC).", "r²SCAN single point with band energies (9 atoms, 200 k-points, bands at 241 k-points): 11 s on 16 vCPUs (AMD EPYC).", "Together these used 1.8 vCPU-hours."]}}